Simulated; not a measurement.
{"formula": "CoNi2Ir8", "space_group": "C2/m", "property": "Mössbauer parameters", "of": {"nucleus": "193Ir"}, "method": {"name": "r²SCAN", "program": "dft", "known_error": "These runs use the DFT code's usual PAW data, as the ground state did."}, "notes": ["The hyperfine field rests on the calculated magnetic order, leaves out its orbital and dipolar parts, which can be as large, and isn't given as a value. It has hardly been tested at this nucleus, and may be several times off.", "Spin–orbit coupling is left out, which can move the gradients at and beside Ir. In our tests it moved some heavy elements' by next to nothing, and Bi's in Bi₂Se₃ by over half.", "The gradients are those of the magnetic state, whose order, uneven filling of the orbitals or slight distortion can give a site a gradient or an asymmetry that the structure's symmetry forbids.", "Where the asymmetry is near 1, the signs and Vzz's axis say little.", "The remaining notes are on the crystal's structure and ground state.", "r²SCAN puts the magnetic metals Cr, Fe and Co too low in energy beside many of their compounds, so one that has been made can seem unstable, most of all where that element is among its competing phases.", "r²SCAN can give a metal moments that are too large, or that the real one lacks, and can choose the wrong order."], "values": {"sites": {"Ir1": {"isomer_shift_mm_per_s": 0.36, "quadrupole_splitting_mm_per_s": 0.97, "Vzz_1e21_V_per_m2": 6.19, "asymmetry": 0.32, "Vzz_axis": "at 55° to its shortest bond (to Ni)", "contact_hyperfine_field_T": null}, "Ir2": {"isomer_shift_mm_per_s": 0.47, "quadrupole_splitting_mm_per_s": 0.69, "Vzz_1e21_V_per_m2": 4.48, "asymmetry": 0.09, "Vzz_axis": "along c", "contact_hyperfine_field_T": null}, "Ir3": {"isomer_shift_mm_per_s": 0.41, "quadrupole_splitting_mm_per_s": -1.2, "Vzz_1e21_V_per_m2": -7.03, "asymmetry": 0.81, "Vzz_axis": "at 86° to its shortest bond (to Ni)", "contact_hyperfine_field_T": null}, "Ir4": {"isomer_shift_mm_per_s": 0.37, "quadrupole_splitting_mm_per_s": 0.67, "Vzz_1e21_V_per_m2": 3.78, "asymmetry": 0.98, "contact_hyperfine_field_T": null}}, "mean_isomer_shift_mm_per_s": 0.4}, "structure": {"cell": {"a": 13.54, "b": 3.778, "c": 5.971, "beta": 105.71}, "sites": [["Co", "2a", 0, 0, 0], ["Ni", "4i", 0.2715, 0, 0.3628], ["Ir", "4i", 0.093, 0, 0.4564], ["Ir", "4i", 0.181, 0, 0.9068], ["Ir", "4i", 0.3614, 0, 0.8145], ["Ir", "4i", 0.4553, 0, 0.268]], "relaxed_in": "r²SCAN", "starting_structure": "a calculated one from the Alexandria database"}, "ground_state": {"method": "r²SCAN", "program": "dft", "energy_above_hull_meV_per_atom": 27, "magnetic_order": "antiferromagnetic"}, "notes_on_the_results": {"notes": ["The parameters are for atoms at rest. Velocities are for the γ ray of 73 keV. The splitting has the sign of eQVzz, for the ground level's tabulated quadrupole moment Q of +751 mb (Stone, IAEA, INDC(NDS)-0833, 2021). A site's number counts its element's sites in the structure's order.", "At Ir1 the calculation gives a contact hyperfine field of size 11.6 T.", "At Ir2 the calculation gives a contact hyperfine field of size 5.1 T.", "At Ir3 the calculation gives a contact hyperfine field of size 10.5 T.", "At Ir4 the asymmetry is so near 1 that the quadrupole splitting and Vzz have no sign.", "At Ir4 the calculation gives a contact hyperfine field of size 19.3 T.", "By Löwdin's projections in the DFT code, Ir1's d orbitals hold 7.89 electrons, and dxy + dx²−y² − (dxz + dyz)/2 − dz² is 0.00, with z along the axis of Vzz; Ir2's d orbitals hold 7.90 electrons, and dxy + dx²−y² − (dxz + dyz)/2 − dz² is 0.00, with z along the axis of Vzz; Ir3's d orbitals hold 7.90 electrons, and dxy + dx²−y² − (dxz + dyz)/2 − dz² is +0.08, with z along the axis of Vzz. These counts move charge from anions to cations, so they compare only between sites with like neighbours, and to about 0.03 electron. A positive imbalance makes Vzz more positive, but uneven p orbitals, which aren't counted, often outweigh it.", "The isomer shift is against Ir metal, from the density at the nucleus by a straight line that is fitted to the measured shifts of 7 sites. So few sites make the known error itself unsure, and five of them are complex ions, which we calculated in salts of our own choice."]}, "run_times": {"this_property": ["r²SCAN single point with electric field gradients (22 atoms, 648 k-points, spin-polarised): 3.2 min on 16 vCPUs (Intel Xeon).", "r²SCAN single point with electric field gradients on a coarser k-mesh as a check (22 atoms, 294 k-points, spin-polarised): 84 s on 16 vCPUs (Intel Xeon).", "r²SCAN single point (22 atoms, 294 k-points, spin-polarised): 1.8 min on 16 vCPUs (AMD EPYC).", "Together these used 1.7 vCPU-hours."]}}